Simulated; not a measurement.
{"formula": "NiPdF2", "space_group": "R-3m", "property": "altermagnetism and spin splitting", "method": {"name": "r²SCAN+U+rVV10 (U = 2.4 eV on Ni)", "program": "dft", "known_error": "Its classing of a given order agreed with a second analysis for all 137 antiferromagnets in our tests, so it is as sure as the calculated order and structure."}, "notes": ["These values belong to the calculated collinear order, which may well not be the real one, and another order would have others.", "The remaining notes are on the crystal's structure and ground state.", "r²SCAN+U+rVV10 can choose the wrong magnetic order, or give one to a crystal that really has none."], "caution": "The crystal's structure or ground state is in some doubt; see the notes after the results.", "values": {"is_altermagnet": false, "largest_spin_moment_within_a_sphere_μB": 1.72}, "structure": {"cell": {"a": 2.869, "c": 23.519}, "sites": [["Ni", "3a", 0, 0, 0], ["Pd", "3b", 0, 0, 0.5], ["F", "6c", 0, 0, 0.3793]], "relaxed_in": "r²SCAN+U+rVV10 (U = 2.4 eV on Ni)", "starting_structure": "a calculated one from the Alexandria database"}, "ground_state": {"method": "r²SCAN+U+rVV10", "program": "dft", "energy_above_hull_meV_per_atom": 533, "magnetic_order": "antiferromagnetic", "kind_of_order_is_decided_in_this_method": false}, "notes_on_the_results": {"notes": ["In the calculated order, spins are parallel out to 7.59 Å, and opposed in all of the Ni–Ni pairs at 8.01 Å and in all at 8.51 Å. The real crystal's pattern can be another.", "It isn't an altermagnet, since a translation takes one spin's atoms to the other's, which makes the two spins' bands the same at every k-point. None of the orders that were searched is one.", "The remaining notes are on the crystal's structure and ground state.", "The crystal's strongest bonds, judged by their lengths, formed layers before its relaxation, and now form a three-dimensional network.", "The magnetic order is undecided, since the lowest states are too close to rank with confidence.", "The crystal comes out as a metal with its U, which suits insulators: a U favours moments, and an order of charges or orbitals that would open a gap can be missed."]}}